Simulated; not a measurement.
{"formula": "BaYCuSe3", "space_group": "Cmcm", "property": "core-level binding energy in X-ray photoemission", "of": {"line": "Ba 3d5/2"}, "method": {"name": "HSE06 without the valence electrons' spin–orbit coupling, with a core electron taken out of one atom in a supercell of 36 atoms, and the valence electrons relaxed (ΔSCF)", "program": "dft", "known_error": "In our tests without moments, this calculation in HSE06 put 15 measured lines of elements past Ti too low by 0.4 to 2.8 eV, and in our runs it put the 3d lines of Ba and Cs about 5 eV below estimates that add r²SCAN's shift to the metal's measured line, so only differences between one element's crystals should be set against measurements."}, "notes": ["The hole leaves the supercell charged. The DFT code adds 0.31 eV for its periodic images, with the electrons' permittivity of 6.2 to 7.0 that it gives in r²SCAN.", "Counted from the valence band's top, an energy tells as much of that top as of the atom's charge, and a spectrum that is counted from the Fermi level would lie higher.", "The energies are the calculation's own, with no measured line to set their scale. In the supercell, the DFT code's search for a lower state of the electrons was off. Satellites, vibrations and surfaces are left out.", "The remaining notes are on the crystal's structure and ground state.", "r²SCAN+rVV10 puts Cu's and Ag's filled d levels too high, so such a compound's gap is typically 0.6 to 1.1 eV too narrow, and can close."], "structure": {"cell": {"a": 4.148, "b": 13.908, "c": 10.591}, "sites": [["Ba", "4c", 0, 0.2538, 0.25], ["Y", "4a", 0, 0, 0], ["Cu", "4c", 0, 0.533, 0.25], ["Se", "4c", 0, 0.9321, 0.25], ["Se", "8f", 0, 0.3648, 0.5616]], "relaxed_in": "r²SCAN+rVV10", "starting_structure": "a calculated one from the Materials Project"}, "values": {"binding_energy_from_the_valence_band_top_eV": 775.57, "counted_from": "the valence band's top"}, "ground_state": {"method": "r²SCAN+rVV10", "program": "dft", "energy_above_hull_meV_per_atom": 0, "magnetic_order": "none"}, "notes_on_the_results": {"notes": ["The same calculation in plain r²SCAN gives 778.85 eV. Part of that difference is the core's own, and alike in all of the element's crystals."]}, "run_times": {"this_property": ["HSE06 single point (12 atoms, 24 k-points): 17 s on 16 vCPUs (AMD EPYC).", "r²SCAN DFPT permittivity and Born charges with their ground state (12 atoms, 120 k-points, further k-points of its own for the field's response): 46 s on 16 vCPUs (AMD EPYC).", "pydefect, image-charge correction: 2 s on 4 vCPUs (AMD EPYC).", "HSE06 ΔSCF core-level binding energy from a ground state and a spin-polarised core-hole run (36 atoms, 8 k-points): 16 min on 32 vCPUs (AMD EPYC).", "r²SCAN+rVV10 single point (12 atoms, 24 k-points): 10 s on 4 vCPUs (AMD EPYC).", "r²SCAN single point (12 atoms, 24 k-points): 9 s on 4 vCPUs (Intel Xeon).", "r²SCAN ΔSCF core-level binding energy from a ground state and a spin-polarised core-hole run (36 atoms, 8 k-points): 2.4 min on 16 vCPUs (AMD EPYC).", "Together these used 9.3 vCPU-hours."]}}